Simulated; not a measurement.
{"formula": "Cs4AsF", "space_group": "C2/c", "property": "relaxed structure and formation energy", "method": {"name": "r²SCAN+rVV10", "program": "dft"}, "notes": ["A learned potential took the relaxation's first steps, and DFT finished it. No distortion of lower symmetry was looked for, except any that an order of spins or orbitals brings, so the crystal may be unstable against one.", "The hull is built from a list of measured and predicted phases of these elements, in the same method. Most of those were relaxed by a learned potential and then loosely by DFT, which in a few left the potential's cell as it was.", "A label such as Cs1 counts that element's sites, in the structure's order.", "The formation energy is relative to bcc Cs, grey As and F₂ molecules."], "caution": "Some of these results are doubtful; see the notes after them.", "values": {"formation_energy_eV_per_atom": -1.211, "energy_above_hull_meV_per_atom": 72, "cohesive_energy_eV_per_atom": 2.39, "band_gap_eV": 0.12, "gap_is_direct": false, "least_direct_gap_eV": 0.13, "density_g_per_cm3": 3.94, "volume_Å3_per_atom": 43.94, "magnetic_order": "none", "dimensions_of_bonding": 3, "is_polar": false, "nearest_neighbours_Å": {"Cs–F": 2.99, "Cs–As": 3.49}, "neighbours": {"Cs1": "1 F at 3.04 Å and 2 As at 3.49 and 3.67 Å [CsFAs₂, with angles of 104, 106 and 145°]", "Cs2": "2 F at 2.99 and 3.10 Å (96° apart) and 2 As at 3.66 and 3.67 Å [CsF₂As₂, with angles of 96 to 135°]", "As": "8 Cs (2 at 3.49, 2 at 3.66 and 4 at 3.67 Å)", "F": "6 Cs (2 at 2.99, 2 at 3.04 and 2 at 3.10 Å)"}, "shortest_distances_of_other_pairs_Å": {"Cs–Cs": 3.94}, "lowest_mixture_of_other_formulas": [{"formula": "Cs3As", "space_group": "P6_3cm", "share_of_atoms": 0.667, "formation_energy_eV_per_atom": -0.464, "structure_is_from": "the Materials Project"}, {"formula": "CsF", "space_group": "Fm-3m", "share_of_atoms": 0.333, "formation_energy_eV_per_atom": -2.919, "structure_is_from": "the Materials Project"}], "energy_above_that_mixture_meV_per_atom": 72}, "structure": {"cell": {"a": 10.111, "b": 17.246, "c": 7.675, "beta": 128}, "sites": [["Cs", "8f", 0.1268, 0.2027, 0.1267], ["Cs", "8f", 0.2524, 0.4744, 0.2745], ["As", "4e", 0, 0.6326, 0.25], ["F", "4e", 0, 0.0706, 0.25]], "relaxed_in": "r²SCAN+rVV10", "before_relaxation": {"source": "a calculated one from the Alexandria database", "space_group": "C2/c", "cell": {"a": 10.457, "b": 17.536, "c": 7.911, "beta": 127.99}, "sites": [["Cs", "8f", 0.1384, 0.2041, 0.1345], ["Cs", "8f", 0.248, 0.4722, 0.2739], ["As", "4e", 0, 0.6317, 0.25], ["F", "4e", 0, 0.0735, 0.25]]}}, "notes_on_the_results": {"notes": ["With a gap as narrow as this crystal's, r²SCAN+rVV10 can put the wrong valley lowest, as it does in Ge.", "Another structure of this formula, one from Alexandria in space group I4_1/amd, lies 50 meV per atom above the crystal.", "No moments survive from a start with parallel spins.", "The band gap is indirect, from a point near k = (0, 0.5, 0) to Γ. At their nearest, the two edges' k-points lie 0.18 Å⁻¹ apart. The least direct gap lies at Γ. Here k is in the reciprocal axes of the conventional cell.", "In r²SCAN+rVV10, a gap as narrow as this crystal's is often half the real one, or less."], "on_the_method": {"known_error": "On compounds with a large volume per atom in our tests, it missed measured formation enthalpies by 0.06 eV per atom and volumes by 1.7% on average. Its competing phases and elements may have used any of our builds. Put on one zero, their energies agreed within 0.13 meV per atom in nine of ten, but about one magnetic run in fifty ended in another state."}}, "run_times": {"relaxation_and_ground_state": ["The learned potential PET-MAD, first guess at the structure, which DFT may not use (12 atoms): 13 s on 4 vCPUs (AMD EPYC).", "r²SCAN+rVV10 single point, 2 runs (12 atoms, spin-polarised): 10 s (3×3×3 k-mesh) and 15 s (36 k-points, light settings) on 16 vCPUs.", "r²SCAN+rVV10 single point (12 atoms, 36 k-points, light settings): 24 s on 4 vCPUs (Intel Xeon).", "r²SCAN+rVV10 relaxation, 2 runs (12 atoms, 75 k-points): 6 s (2 steps) and 34 s (9 steps) on 16 vCPUs.", "r²SCAN+rVV10 single point with band energies, 2 runs (12 atoms, 45 k-points): 5 s (bands at 14 k-points) and 19 s (bands at 92 k-points) on 16 vCPUs.", "Together these used 26 vCPU-minutes."]}}